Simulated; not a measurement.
{"formula": "TlCuSe2", "space_group": "I-42d", "property": "relaxed structure and ground state", "method": {"name": "B3LYP", "program": "dft", "in_general": "The crystal is relaxed with density functional theory in a plane-wave PAW code, using B3LYP, a hybrid functional that was fitted to molecules, with a fifth of exact exchange, with spin. DFT starts from a learned potential's guess (PET-MAD or PET-OMat) where that lies near the starting structure, and from the starting structure too where the guess goes far. A few collinear magnetic orders are tried wherever a moment survives, and the relaxation keeps the starting symmetry unless such an order lowers it. All this is at 0 K, for perfectly ordered crystals, without zero-point energy, spin–orbit coupling, a Hubbard U or long-range dispersion forces. Here r²SCAN relaxes each crystal first and searches its magnetic orders. B3LYP then relaxes it again on a coarser k-mesh, and its energy is corrected to the usual mesh by the change that r²SCAN shows between the two. In HSE06, where we tested it, that leaves an error of about 2 meV per atom in an insulator, and up to 20 in a metal. Where both functionals give a crystal no moments and a gap of over 0.15 eV, and r²SCAN shows that the coarser mesh displaces its structure, that is corrected in the same way."}, "notes": ["B3LYP began from r²SCAN's result, and ran on a coarser k-mesh. Its energy is corrected to the usual mesh by the change that r²SCAN shows between the two, which in a metal leaves it uncertain by 5 to 20 meV per atom."], "caution": "Some of these results are doubtful; see the notes after them.", "structure": {"cell": {"a": 6.002, "c": 12.143}, "sites": [["Tl", "4a", 0, 0, 0], ["Cu", "4b", 0, 0, 0.5], ["Se", "8d", 0.2856, 0.25, 0.125]], "relaxed_in": "B3LYP", "starting_structure": "a measured one from the Crystallography Open Database", "before_relaxation": {"space_group": "I-42d", "cell": {"a": 5.844, "c": 11.623}, "sites": [["Tl", "4a", 0, 0, 0], ["Cu", "4b", 0, 0, 0.5], ["Se", "8d", 0.27, 0.25, 0.125]]}}, "values": {"volume_Å3_per_atom": 27.34, "density_g_per_cm3": 6.47, "formation_energy_eV_per_atom": -0.342, "magnetic_order": "none"}, "measured": ["Measured at an unlisted temperature: a = 5.844 Å and c = 11.623 Å (Hahn et al., Zeitschrift für anorganische und allgemeine Chemie 271, 153, 1953; COD 1542209). The relaxed volume is 10.2% larger. In the measured cell, the relaxed fractional coordinates put every atom within 0.10 Å of its measured place."], "notes_on_the_results": {"notes": ["Relaxed TlCuSe₂: space group I-42d, 8 atoms in the primitive cell, 27.34 Å³ per atom, 6.47 g/cm³", "Neighbours: Tl has 4 Se at 2.74 Å [TlSe₄ tetrahedron]. Cu has 4 Se at 2.49 Å [CuSe₄ tetrahedron, angles 105 to 112°]. Se has 2 Cu at 2.49 Å and 2 Tl at 2.74 Å.", "DFT ends in this structure both from the starting structure and from a learned potential's guess.", "Formation energy: −0.342 eV per atom, from hcp Tl (space group P6_3/mmc), fcc Cu (space group Fm-3m) and trigonal Se (space group P3_121).", "Magnetism: no moments. No lower state with moments came from a search in r²SCAN, or from a start with high spins in B3LYP.", "r²SCAN had relaxed the crystal to 25.69 Å³ per atom.", "Band gap (B3LYP): not settled. The run ends with no gap, but an unscreened hybrid keeps a slight overlap of bands that its start had, so a gap of a few tenths of an eV isn't ruled out."]}, "run_times": {"this_calculation": ["r²SCAN single point, 8 runs (8 atoms): from 8 s (75 k-points) to 25 s (432 k-points) on 4 vCPUs, summing to 1.8 min.", "r²SCAN relaxation, 2 runs (8 atoms, 4 steps): 10 s (75 k-points) and 16 s (200 k-points) on 4 vCPUs (Intel Xeon).", "B3LYP single point, 4 runs (8 atoms, 75 k-points): from 2.2 min (spin-polarised) to 3.1 min on 16 vCPUs, summing to 11 min.", "PBEsol+U single point (8 atoms, 16 k-points, spin-polarised): 5 s on 4 vCPUs (AMD EPYC).", "B3LYP relaxation (8 atoms, 75 k-points, 5 steps): 3.0 min on 16 vCPUs (AMD EPYC).", "Together these used 3.9 vCPU-hours."]}}